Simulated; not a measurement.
{"formula": "BaVO3Cl", "space_group": "Pnma", "property": "band gap under pressure", "method": {"name": "r²SCAN, from cells of slightly less and more volume with the shape and atoms relaxed, at 0 K", "program": "dft", "known_error": "In our tests of r²SCAN on nine mostly stiff crystals without moments, the gap's dE/d ln V was on average 1.0 eV from the measured one and its dE/dP 7 meV per GPa, though a soft crystal's error per GPa can be many times that."}, "notes": ["The remaining notes are on the crystal's structure and ground state.", "In our tests on thirteen oxides of pentavalent V, the gap in r²SCAN was from 13% narrower than the measured one to 30% wider, and more often wider."], "structure": {"cell": {"a": 10.516, "b": 5.271, "c": 7.387}, "sites": [["Ba", "4c", 0.1958, 0.25, 0.0972], ["V", "4c", 0.0428, 0.25, 0.5485], ["O", "4c", 0.143, 0.25, 0.7142], ["O", "8d", 0.0932, 0.5073, 0.4058], ["Cl", "4c", 0.3956, 0.25, 0.4251]], "relaxed_in": "r²SCAN", "starting_structure": "a calculated one from the Materials Project"}, "values": {"gap_slope_with_pressure_meV_per_GPa": -47.2, "gap_slope_with_log_volume_eV": 2.61, "least_direct_gap_slope_with_log_volume_eV": 2.34, "hydrostatic_bulk_modulus_GPa": 55.2}, "ground_state": {"method": "r²SCAN", "program": "dft", "energy_above_hull_meV_per_atom": 0, "band_gap_eV": 2.52, "magnetic_order": "none"}, "notes_on_the_results": {"notes": ["With 2% less and more volume (steps of 0.02 in ln V), and the shape and atoms relaxed, the pressure changes by +1.17 and −1.04 GPa, which is a bulk modulus of 55.2 GPa. Each 1% of volume changes a by 0.35%, b by 0.16% and c by 0.50%.", "The r²SCAN gap changes by −52 meV when squeezed and by +52 meV when stretched, so dE/d ln V is 2.61 eV and dE/dP is −47.2 meV per GPa.", "The least direct gap changes by −49 meV when squeezed and by +44 meV when stretched, so its dE/d ln V is 2.34 eV and its dE/dP is −42.4 meV per GPa."]}, "run_times": {"this_property": ["r²SCAN relaxation in a fixed cell, 6 runs (24 atoms, 96 k-points): from 12 s (2 steps) to 24 s (6 steps) on 16 vCPUs (AMD EPYC), summing to 1.9 min.", "r²SCAN single point with band energies, 3 runs (24 atoms, bands at 28 k-points): from 7 s to 10 s (both of those: 45 k-points) on 16 vCPUs (AMD EPYC), summing to 26 s.", "Together these used 37 vCPU-minutes."]}}